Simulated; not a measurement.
{"property": "energy of a planar fault", "host": "ZnO", "host_structure": "wurtzite", "fault": "inversion domain boundary of the type IDB* on (1 0 -1 0)", "condition": "−3% of normal strain", "series": ["The inversion domain boundary of the type IDB* on (1 0 -1 0) in wurtzite ZnO, by normal strain"], "definition": "The energy is the excess over the perfect crystal, for each unit of the fault's area. The two elements change places across the boundary, and one side is shifted by c/2, so that as built no like atoms bond. The strain lies along the normal, with the plane's lattice held, and the crystal free to shear. Every functional's energy is at r²SCAN's constant normal stress, and counts the work done against that, which is most of the strain's effect, so their agreement on it says little.", "method": "r²SCAN, with plane waves and PAW, in a periodic cell of 88 atoms with no vacuum, and two boundaries in its 60 Å. Its structure was searched for in the unstrained neutral crystal. The learned potential PET-MAD relaxed 4 shaken starts, and 4 in cells doubled in the plane. r²SCAN relaxed the ideal structure, the potential's lowest and a shake of the best, with the atoms and the cell's third vector free. No atom was added or removed. The best was then shaken and relaxed again with the normal strain, so a quite different form that this favours would be missed. The plane waves faded out smoothly about a cutoff of 540 eV, with Gaussian smearing of 0.01 eV, and energies are taken to zero width. It was relaxed on 8×5×1 k-points, and its energy is on 14×9×1. The DFT code's search for lower electronic states ran on each final structure, and included magnetic ones. HSE06, PBEsol and LDA repeated it as single points on r²SCAN's structures, at 510, 510 and 510 eV. The structures were scaled by 0.999 for PBEsol and 0.986 for LDA, which brings the pure host to that functional's own volume. HSE06 took the coarser mesh, and its energies add r²SCAN's change from that to the finer one. TASK gave band edges alone. There is no spin–orbit coupling, and no vibration or temperature. Neighbours are listed out to 2.40 Å, or to 1.22 times the nearest one's distance if that is more.", "known_errors": "Boundaries of this sort haven't been checked against measurements. Cells half as long again moved 14 faults' energies by 1.2 mJ/m² (0.5%) on average, and at most by 9 (2.5%). A search with about three times the starts changed none of 19 boundaries drawn at random. The effect of strain or of carriers hasn't been checked against measurements.", "fault_energy_mJ_per_m2": {"r2SCAN": 207, "HSE06": 187, "PBEsol": 203, "LDA": 231}, "agreement": "The methods agree on the sign. They span 44, or 21% of their mean size.", "band_edges": {"about": "These are one-electron levels of the repeated cell, with no exciton. Each shift is from the perfect crystal's edge, aligned by the atoms' potentials midway between faults, and a narrowing over the gap means that the bands overlap. r²SCAN looked for the edges at the crystal's valleys and along lines of the plane's zone, and the other functionals took its best k-points, which are in the cell's first two reciprocal vectors. A share is a level's within 4 Å of a fault's middle, where 27% of the atoms lie. A level that the fault binds weakly or repels depends on the faults' spacing. A shift away from the gap comes from the repetition, and a lone fault has none. Against 12 measured falls of an exciton's energy at stacking faults, HSE06's narrowing had a median error of 23% (0.03 eV). It was within 15% for six of seven faults in 4H-SiC and 78% too large for the (4,1) fault, and 31 to 52% too small in GaN, ZnO and GaAs. Other boundaries' levels weren't checked. Cells half as long again moved five narrowings by 0.02 eV (14%) on average, and more than doubled 3C-SiC's, which is polar.", "HSE06": {"perfect_gap_eV": 2.558, "narrowing_eV": -0.009, "last_filled_level": {"shift_eV": 0.004, "share_near_a_fault": 0.33, "k_in_the_plane": [0.0, 0.0]}, "first_empty_level": {"shift_eV": 0.014, "share_near_a_fault": 0.25, "k_in_the_plane": [0.0, 0.0]}}, "r2SCAN": {"perfect_gap_eV": 1.256, "narrowing_eV": -0.01, "last_filled_level": {"shift_eV": 0.003, "share_near_a_fault": 0.31, "k_in_the_plane": [0.0, 0.0]}, "first_empty_level": {"shift_eV": 0.013, "share_near_a_fault": 0.26, "k_in_the_plane": [0.0, 0.0]}}, "TASK": {"perfect_gap_eV": 2.211, "narrowing_eV": -0.011, "last_filled_level": {"shift_eV": 0.005, "share_near_a_fault": 0.32, "k_in_the_plane": [0.0, 0.0]}, "first_empty_level": {"shift_eV": 0.017, "share_near_a_fault": 0.24, "k_in_the_plane": [0.0, 0.0]}}, "agreement_on_the_narrowing": "A method is within 0.01 of zero, so the sign is unsure. They span 0.002, or 20% of their mean size."}, "at_the_fault_r2SCAN": {"energy_for_each_cell_of_the_plane_meV": 217.8, "area_of_that_cell_ang2": 16.86, "on_the_coarser_mesh_mJ_per_m2": 207, "expansion_along_the_normal_ang": 0.063, "nearest_inequivalent_atoms": [{"element": "Zn", "height_ang": -4.55, "neighbours_ang": "2 O at 1.949, 2 O at 1.957", "bader_charge_e": 1.29}, {"element": "O", "height_ang": -4.54, "neighbours_ang": "2 Zn at 1.949, 2 Zn at 1.956", "bader_charge_e": -1.29}, {"element": "O", "height_ang": -3.68, "neighbours_ang": "2 Zn at 1.949, 1 Zn at 1.954, 1 Zn at 1.960", "bader_charge_e": -1.29}, {"element": "Zn", "height_ang": -3.67, "neighbours_ang": "2 O at 1.949, 1 O at 1.954, 1 O at 1.959", "bader_charge_e": 1.29}, {"element": "O", "height_ang": -1.83, "neighbours_ang": "2 Zn at 1.930, 2 Zn at 1.959", "bader_charge_e": -1.29}, {"element": "Zn", "height_ang": -1.82, "neighbours_ang": "2 O at 1.931, 2 O at 1.960", "bader_charge_e": 1.3}, {"element": "Zn", "height_ang": -0.98, "neighbours_ang": "2 O at 1.930, 1 O at 1.949, 1 O at 2.014", "bader_charge_e": 1.29}, {"element": "O", "height_ang": -0.97, "neighbours_ang": "2 Zn at 1.931, 1 Zn at 1.949, 1 Zn at 2.014", "bader_charge_e": -1.3}]}, "perfect_crystal_r2SCAN": {"space_group": "P6_3mc (186)", "unstrained_cell_to_which_the_indices_refer": {"a_ang": 3.236, "b_ang": 3.236, "c_ang": 5.212, "alpha": 90.0, "beta": 90.0, "gamma": 120.0}, "bulk_modulus_at_fixed_shape_and_sites_GPa": 150, "unstrained_gap_eV": 1.26, "stress_xx_yy_zz_GPa_tension_positive": [-4.3, -3.7, -6.4], "atoms": [{"element": "Zn", "neighbours_ang": "3 O at 1.952, 1 O at 1.957", "bader_charge_e": 1.29}, {"element": "O", "neighbours_ang": "3 Zn at 1.952, 1 Zn at 1.957", "bader_charge_e": -1.29}]}, "structure_r2SCAN": {"space_group": "Pnnm (58)", "cell_ang": [[3.236, 0.0, 0.0], [0.0, 5.212, 0.0], [0.0, 0.0, 59.923]], "atoms_ang": ["Zn 0.001 -0.037 0.854", "O 0.001 3.217 0.863", "Zn 1.618 2.568 1.739", "O 1.618 0.611 1.730", "Zn 1.618 -0.037 3.572", "O 1.618 3.217 3.581", "Zn 0.001 2.568 4.456", "O 0.001 0.611 4.448", "Zn 0.001 -0.037 6.291", "O 0.001 3.217 6.299", "Zn 1.618 2.568 7.173", "O 1.618 0.611 7.166", "Zn 1.618 -0.036 9.010", "O 1.618 3.217 9.016", "Zn 0.001 2.564 9.884", "O 0.001 0.611 9.883", "Zn 0.001 -0.027 11.736", "O 0.001 3.226 11.728", "Zn 1.618 2.611 12.581", "O 1.618 0.597 12.588", "O 1.618 2.646 14.530", "Zn 1.618 0.632 14.536", "O 0.001 0.017 15.390", "Zn 0.001 3.269 15.381", "O 0.001 2.632 17.234", "Zn 0.001 0.678 17.233", "O 1.618 0.025 18.101", "Zn 1.618 3.279 18.107", "O 1.618 2.632 19.951", "Zn 1.618 0.675 19.944", "O 0.001 0.026 20.819", "Zn 0.001 3.280 20.827", "O 0.001 2.632 22.670", "Zn 0.001 0.674 22.661", "O 1.618 0.026 23.537", "Zn 1.618 3.280 23.546", "O 1.618 2.632 25.388", "Zn 1.618 0.674 25.379", "O 0.001 0.026 26.255", "Zn 0.001 3.280 26.264", "O 0.001 2.632 28.106", "Zn 0.001 0.674 28.097", "O 1.618 0.026 28.973", "Zn 1.618 3.280 28.982", "O 1.618 2.632 30.824", "Zn 1.618 0.674 30.815", "O 0.001 0.026 31.691", "Zn 0.001 3.280 31.700", "O 0.001 2.632 33.542", "Zn 0.001 0.674 33.534", "O 1.618 0.026 34.409", "Zn 1.618 3.280 34.418", "O 1.618 2.631 36.260", "Zn 1.618 0.674 36.252", "O 0.001 0.026 37.128", "Zn 0.001 3.281 37.135", "O 0.001 2.631 38.978", "Zn 0.001 0.673 38.972", "O 1.618 0.026 39.845", "Zn 1.618 3.284 39.846", "O 1.618 2.623 41.689", "Zn 1.618 0.664 41.698", "O 0.001 0.040 42.549", "Zn 0.001 3.238 42.543", "Zn 0.001 0.005 44.498", "O 0.001 3.203 44.492", "Zn 1.618 2.579 45.343", "O 1.618 0.620 45.351", "Zn 1.618 -0.042 47.195", "O 1.618 3.216 47.196", "Zn 0.001 2.569 48.069", "O 0.001 0.612 48.063", "Zn 0.001 -0.038 49.906", "O 0.001 3.217 49.913", "Zn 1.618 2.569 50.789", "O 1.618 0.611 50.780", "Zn 1.618 -0.037 52.623", "O 1.618 3.217 52.631", "Zn 0.001 2.568 53.507", "O 0.001 0.611 53.498", "Zn 0.001 -0.037 55.341", "O 0.001 3.217 55.349", "Zn 1.618 2.568 56.225", "O 1.618 0.611 56.216", "Zn 1.618 -0.037 58.059", "O 1.618 3.217 58.068", "Zn 0.001 2.568 58.944", "O 0.001 0.611 58.935"]}, "run_times": ["r²SCAN relaxation of the perfect crystal, in the DFT code (4 atoms): 13 s on 8 vCPUs (AMD EPYC).", "a search of a boundary's structures on the learned potential PET-MAD (88 atoms): 73 s on 16 vCPUs (AMD EPYC).", "r²SCAN relaxation of a fault, with single points of it and of the perfect crystal, in the DFT code (88 atoms): 1,160 s on 16 vCPUs (AMD EPYC).", "r²SCAN relaxation of a fault under its strain or carriers, with single points of it and of the perfect crystal, in the DFT code (88 atoms): 1,170 s on 16 vCPUs (Intel Xeon).", "HSE06 single points on r²SCAN's structures, in the DFT code (88 atoms): 1,323 s on 32 vCPUs (AMD EPYC).", "PBEsol search for the perfect crystal's volume, in the DFT code (4 atoms): 4 s on 8 vCPUs (AMD EPYC).", "PBEsol single points on r²SCAN's structures, in the DFT code (88 atoms): 93 s on 32 vCPUs (Intel Xeon).", "PBEsol single points on r²SCAN's structures, in the DFT code (88 atoms): 308 s on 16 vCPUs (AMD EPYC).", "LDA search for the perfect crystal's volume, in the DFT code (4 atoms): 6 s on 8 vCPUs (AMD EPYC).", "LDA single points on r²SCAN's structures, in the DFT code (88 atoms): 116 s on 32 vCPUs (Intel Xeon).", "LDA single points on r²SCAN's structures, in the DFT code (88 atoms): 267 s on 16 vCPUs (Intel Xeon).", "TASK single points on r²SCAN's structures, in the DFT code (88 atoms): 116 s on 32 vCPUs (Intel Xeon).", "TASK single points on r²SCAN's structures, in the DFT code (88 atoms): 595 s on 16 vCPUs (Intel Xeon)."]}